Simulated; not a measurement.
{"formula": "TaNi3Pt4", "space_group": "I4/mmm", "property": "magnetocrystalline anisotropy and orbital moments", "method": {"name": "r²SCAN with spin–orbit coupling, in the projected form, by second variation, summed by tetrahedra", "program": "dft", "known_error": "On 20 ferromagnetic metals in our tests, given their measured structures and orders, it had the measured easy direction for 16 and the anisotropy constant within a factor of two for 10, but another order can reverse its sign. r²SCAN has no unique form for spins that can tilt. On 60 random magnets with small cells, in the DFT code but with smearing, older PAW data and coarser k-meshes, the spin–orbit part in its multicollinear form, which we trust less, differed from the projected form's by a median of 21%, and had the other sign for 6. In the projected form, second variation came within 10% of self-consistent runs for 56 of the 58 of those that had both."}, "notes": ["With so heavy an element, second variation can be a third off a self-consistent result.", "The anisotropy is for 0 K, and includes the dipolar energy. We haven't tested the orbital moments against measurements.", "The remaining notes are on the crystal's structure and ground state.", "r²SCAN can give a metal moments that are too large, or that the real one lacks, and can choose the wrong order."], "caution": "The crystal's structure or ground state is in some doubt; see the notes after the results.", "structure": {"cell": {"a": 3.867, "c": 14.806}, "sites": [["Ta", "2a", 0, 0, 0], ["Ni", "2b", 0, 0, 0.5], ["Ni", "4e", 0, 0, 0.2535], ["Pt", "8g", 0, 0.5, 0.1267]], "relaxed_in": "r²SCAN", "starting_structure": "a calculated one from the Alexandria database"}, "values": {"anisotropy_constant_MJ_per_m3": 0.29, "anisotropy_energy_meV_per_magnetic_atom": 0.099, "easy_axis": "[1 −1 0]", "hard_axis": "c", "direction_is_clear_of_the_k_point_error": true, "orbital_moments_μB": {"spins along [1 −1 0]": {"Ni1": 0.008, "Ni2": 0.05}, "spins along [110]": {"Ni1": 0.008, "Ni2": 0.053}}}, "ground_state": {"method": "r²SCAN", "program": "dft", "energy_above_hull_meV_per_atom": 29, "magnetic_order": "antiferromagnetic", "kind_of_order_is_decided_in_this_method": false}, "notes_on_the_results": {"notes": ["In the calculated order, spins are opposed in half of the Ni2–Ni2 pairs at 2.74 Å and in all at 3.87 Å. An element's sites are numbered as they come in the structure. The real crystal's pattern can be another.", "Spin–orbit coupling is added to the collinear state by second variation. In r²SCAN the spin moments within atomic spheres are Ni1 ±0.32, Ni2 ±0.86 μB. The magnetic atoms are taken to be those of Ni2.", "The easiest direction is [1 −1 0]. Spins along [110] cost 0.099 meV per magnetic atom more, and along c, the hardest, 0.261. The barrier between the first two is K = 0.285 MJ/m³, to within about 0.078 from the k-points and how they are summed. The order has less symmetry than the crystal, and this is for the domain whose spins are reversed by the shortest step along [1 −1 1] and kept by that along [111].", "In meV per magnetic atom, the energy along [110] less that along [1 −1 0] is made of +0.131 from spin–orbit coupling in second variation with smearing, −0.023 from removing the smearing and −0.009 from the dipolar fields between the atoms (without a sample's shape). Half the change in each element's spin–orbit energy is Ta −0.030, Ni −0.021, Pt −0.044. That splits what two elements cause together equally between them, and would add up to the first part if second order were exact. Here the shares add up to −0.095, which is far from it, so they are at best a rough guide to which element causes the anisotropy.", "Orbital moments are means over a site's atoms, projected on orthogonalised (Löwdin) atomic orbitals, in second variation, and positive where parallel to the atom's spin.", "The dipolar part is summed over the spin density of the run without spin–orbit coupling. It leaves out each atom's field on itself, taking an atom to be all the points that lie nearest to it.", "In its projected form, r²SCAN sees the spin density only along the direction that is being tested, so a tilt of the spins away from that direction has no exchange field.", "By the DFT code's own check, second variation's spin–orbit part may be off even in sign, through terms of higher order in the coupling or too coarse a k-mesh.", "The finest k-mesh has 2,400 points. The directions' energies are summed on it by tetrahedra, which have no smearing but converge more slowly with the k-mesh. The density, the spin and orbital moments and the elements' shares have a Gaussian smearing of 0.1 eV. The PAW data and the cutoff, of 627 eV, are the defaults of the DFT code.", "The remaining notes are on the crystal's structure and ground state.", "The magnetic order is undecided, since the lowest states are too close to rank with confidence.", "In its magnetic order, a distortion strains the crystal by up to 0.3%, which is averaged out in the structure that is given."]}, "run_times": {"this_property": ["r²SCAN single point (16 atoms, 300 k-points, spin-polarised): 60 s on 8 vCPUs (Intel Xeon).", "NumPy and SciPy, dipolar sum over the spin density: 6 s on 8 vCPUs (Intel Xeon).", "r²SCAN single point with force-theorem magnetic anisotropy, continued from the converged state (16 atoms, 300 k-points, 2,400-point k-mesh for the non-self-consistent bands, spin-polarised): 11 min on 8 vCPUs (Intel Xeon).", "Together these used 95 vCPU-minutes."]}}